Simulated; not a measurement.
{"series": "A film of a tetragonal (P4mm) perovskite-type crystal (001), 17 cation planes thick, ending in BO₂, at the polar bulk's lattice, between Ni-ended NiAl(001) electrodes", "what_changes": "the film", "about": "These values are gathered from the members' own records, and the series may have further members that aren't given here. A pair of members is compared in the methods that have both. The methods disagree on it if two put it in opposite orders, each by more than any stated margin, and it's otherwise too close to tell if one is within that margin. Signs are counted likewise. A percentage is null where the mean size is within the margin. Agreement between methods doesn't show that they're right.", "quantities": [{"quantity": "the electron barrier at the top electrode, with the polarisation pointing towards it, with HSE06's band edges, in eV", "methods_and_checks": ["Each is a shorted, periodic stack at 0 K, relaxed in r²SCAN+rVV10 in VASP from one domain, with interfaces that the learned potential PET-MAD proposed. The other methods are single points on that structure. The electrodes are strained onto the film, by amounts and in cells that can differ between members. An alloy is one ordered arrangement. A stack with an electrode of pure Fe, Co or Ni has collinear spin, and any other has no spin, even if it's magnetic. A barrier is the distance from the Fermi level to the film's band edge, extrapolated to its outermost cations along the straight line of the electrostatic potential at its middle's atoms, whose slope is the field. In a polar (001) fluorite that line is fitted with a tail from each face, which falls to 31% a plane, so its field is the one that the middle would have without the faces' distortions. The values with HSE06's edges are r²SCAN+rVV10's, moved by HSE06's shift of the edge in the film's bulk, so for one bulk their changes are r²SCAN+rVV10's own. These ideal interfaces miss our marks against measured ones, which are rough, oxidised and full of defects. Our 52 barriers with HSE06's edges are a mean of 0.6 eV (28%) off, counting three that we couldn't calculate as wholly wrong, and their changes between electrodes 0.47 eV (94%), with 71% of signs right. In GaN the Fermi level always came out too near the valence band, by up to 1.2 eV. In our own tests, HSE06 in the whole stack differed from its edges alone by a mean of 0.15 eV, and by up to 0.7 (25%). An electrode twice as thick moved two stacks' barriers by up to 0.07 eV (3%), and Quantum ESPRESSO matched VASP's PBEsol barriers to a mean of 0.01 eV (under 1%). Faces of nearly the same energy can have very different barriers, and the search can miss a lower one. Between HfO₂, Hf₀.₅Zr₀.₅O₂ and ZrO₂ on one electrode, beyond the usual shift between those films, 30% of the barriers differed by over 0.25 eV (14% of their mean), and the worst by 2.5 eV, which can reverse the change on switching. So such a difference may come from the face that was found, and not from the film or electrode."]}, {"quantity": "the electron barrier at the top electrode, with the polarisation pointing towards it, in eV", "methods_and_checks": ["Each is a shorted, periodic stack at 0 K, relaxed in r²SCAN+rVV10 in VASP from one domain, with interfaces that the learned potential PET-MAD proposed. The other methods are single points on that structure. The electrodes are strained onto the film, by amounts and in cells that can differ between members. An alloy is one ordered arrangement. A stack with an electrode of pure Fe, Co or Ni has collinear spin, and any other has no spin, even if it's magnetic. A barrier is the distance from the Fermi level to the film's band edge, extrapolated to its outermost cations along the straight line of the electrostatic potential at its middle's atoms, whose slope is the field. In a polar (001) fluorite that line is fitted with a tail from each face, which falls to 31% a plane, so its field is the one that the middle would have without the faces' distortions. These ideal interfaces miss our marks against measured ones, which are rough, oxidised and full of defects. Our 52 barriers with HSE06's edges are a mean of 0.6 eV (28%) off, counting three that we couldn't calculate as wholly wrong, and their changes between electrodes 0.47 eV (94%), with 71% of signs right. In GaN the Fermi level always came out too near the valence band, by up to 1.2 eV. In our own tests, HSE06 in the whole stack differed from its edges alone by a mean of 0.15 eV, and by up to 0.7 (25%). An electrode twice as thick moved two stacks' barriers by up to 0.07 eV (3%), and Quantum ESPRESSO matched VASP's PBEsol barriers to a mean of 0.01 eV (under 1%). Faces of nearly the same energy can have very different barriers, and the search can miss a lower one. Between HfO₂, Hf₀.₅Zr₀.₅O₂ and ZrO₂ on one electrode, beyond the usual shift between those films, 30% of the barriers differed by over 0.25 eV (14% of their mean), and the worst by 2.5 eV, which can reverse the change on switching. So such a difference may come from the face that was found, and not from the film or electrode."]}, {"quantity": "the electron barrier at the top electrode, with the polarisation pointing away from it, with HSE06's band edges, in eV", "methods_and_checks": ["Each is a shorted, periodic stack at 0 K, relaxed in r²SCAN+rVV10 in VASP from one domain, with interfaces that the learned potential PET-MAD proposed. The other methods are single points on that structure. The electrodes are strained onto the film, by amounts and in cells that can differ between members. An alloy is one ordered arrangement. A stack with an electrode of pure Fe, Co or Ni has collinear spin, and any other has no spin, even if it's magnetic. A barrier is the distance from the Fermi level to the film's band edge, extrapolated to its outermost cations along the straight line of the electrostatic potential at its middle's atoms, whose slope is the field. In a polar (001) fluorite that line is fitted with a tail from each face, which falls to 31% a plane, so its field is the one that the middle would have without the faces' distortions. The values with HSE06's edges are r²SCAN+rVV10's, moved by HSE06's shift of the edge in the film's bulk, so for one bulk their changes are r²SCAN+rVV10's own. These ideal interfaces miss our marks against measured ones, which are rough, oxidised and full of defects. Our 52 barriers with HSE06's edges are a mean of 0.6 eV (28%) off, counting three that we couldn't calculate as wholly wrong, and their changes between electrodes 0.47 eV (94%), with 71% of signs right. In GaN the Fermi level always came out too near the valence band, by up to 1.2 eV. In our own tests, HSE06 in the whole stack differed from its edges alone by a mean of 0.15 eV, and by up to 0.7 (25%). An electrode twice as thick moved two stacks' barriers by up to 0.07 eV (3%), and Quantum ESPRESSO matched VASP's PBEsol barriers to a mean of 0.01 eV (under 1%). Faces of nearly the same energy can have very different barriers, and the search can miss a lower one. Between HfO₂, Hf₀.₅Zr₀.₅O₂ and ZrO₂ on one electrode, beyond the usual shift between those films, 30% of the barriers differed by over 0.25 eV (14% of their mean), and the worst by 2.5 eV, which can reverse the change on switching. So such a difference may come from the face that was found, and not from the film or electrode."], "members": [{"member": "BaTiO₃", "note": "Its cell has 16 Å², with an electrode strained by up to 2%. It has doubts on the k-mesh. ", "HSE06's edges on r²SCAN+rVV10's line-up": 0.48}, {"member": "KNbO₃", "note": "Its cell has 16 Å², with an electrode strained by up to 2%. It has doubts on the k-mesh. ", "HSE06's edges on r²SCAN+rVV10's line-up": 0.17}, {"member": "PbTiO₃", "note": "Its cell has 15 Å², with an electrode strained by up to 4%. It has doubts on the k-mesh. ", "HSE06's edges on r²SCAN+rVV10's line-up": 1.16}, {"member": "PbZr₀.₅Ti₀.₅O₃", "note": "Its cell has 32 Å², with an electrode strained by up to 1%. It has doubts on the k-mesh. ", "HSE06's edges on r²SCAN+rVV10's line-up": 1.61}]}, {"quantity": "the electron barrier at the top electrode, with the polarisation pointing away from it, in eV", "methods_and_checks": ["Each is a shorted, periodic stack at 0 K, relaxed in r²SCAN+rVV10 in VASP from one domain, with interfaces that the learned potential PET-MAD proposed. The other methods are single points on that structure. The electrodes are strained onto the film, by amounts and in cells that can differ between members. An alloy is one ordered arrangement. A stack with an electrode of pure Fe, Co or Ni has collinear spin, and any other has no spin, even if it's magnetic. A barrier is the distance from the Fermi level to the film's band edge, extrapolated to its outermost cations along the straight line of the electrostatic potential at its middle's atoms, whose slope is the field. In a polar (001) fluorite that line is fitted with a tail from each face, which falls to 31% a plane, so its field is the one that the middle would have without the faces' distortions. These ideal interfaces miss our marks against measured ones, which are rough, oxidised and full of defects. Our 52 barriers with HSE06's edges are a mean of 0.6 eV (28%) off, counting three that we couldn't calculate as wholly wrong, and their changes between electrodes 0.47 eV (94%), with 71% of signs right. In GaN the Fermi level always came out too near the valence band, by up to 1.2 eV. In our own tests, HSE06 in the whole stack differed from its edges alone by a mean of 0.15 eV, and by up to 0.7 (25%). An electrode twice as thick moved two stacks' barriers by up to 0.07 eV (3%), and Quantum ESPRESSO matched VASP's PBEsol barriers to a mean of 0.01 eV (under 1%). Faces of nearly the same energy can have very different barriers, and the search can miss a lower one. Between HfO₂, Hf₀.₅Zr₀.₅O₂ and ZrO₂ on one electrode, beyond the usual shift between those films, 30% of the barriers differed by over 0.25 eV (14% of their mean), and the worst by 2.5 eV, which can reverse the change on switching. So such a difference may come from the face that was found, and not from the film or electrode."], "members": [{"member": "BaTiO₃", "note": "Its cell has 16 Å², with an electrode strained by up to 2%. It has doubts on the k-mesh. ", "r²SCAN+rVV10": 0.09, "PBEsol": 0.03, "LDA": 0.02, "RPBE": 0.05}, {"member": "KNbO₃", "note": "Its cell has 16 Å², with an electrode strained by up to 2%. It has doubts on the k-mesh. ", "r²SCAN+rVV10": -0.05, "LDA": -0.12, "RPBE": -0.1}, {"member": "PbTiO₃", "note": "Its cell has 15 Å², with an electrode strained by up to 4%. It has doubts on the k-mesh. ", "r²SCAN+rVV10": 0.64, "PBEsol": 0.5, "LDA": 0.47, "RPBE": 0.53}, {"member": "PbZr₀.₅Ti₀.₅O₃", "note": "Its cell has 32 Å², with an electrode strained by up to 1%. It has doubts on the k-mesh. ", "r²SCAN+rVV10": 1.3, "PBEsol": 1.07, "RPBE": 1.11}]}, {"quantity": "the upward polarisation in the film's middle, as a share of the bulk's at the same strain, after relaxing from the upward state", "methods_and_checks": ["Each is a shorted, periodic stack at 0 K, relaxed in r²SCAN+rVV10 in VASP from one domain, with interfaces that the learned potential PET-MAD proposed. The other methods are single points on that structure. The electrodes are strained onto the film, by amounts and in cells that can differ between members. An alloy is one ordered arrangement. A stack with an electrode of pure Fe, Co or Ni has collinear spin, and any other has no spin, even if it's magnetic. The barriers' changes on switching also miss our mark. Eight are a mean of 0.7 eV (130%) from measured ones, which is worse than guessing no change. SrRuO₃'s screening length on BaTiO₃ is 2.1 and 3.4 times two measured ones. An electrode twice as thick moved two stacks' changes by 0.05 eV (14 and 10%). Faces of nearly the same energy can have very different barriers, and the search can miss a lower one. Between HfO₂, Hf₀.₅Zr₀.₅O₂ and ZrO₂ on one electrode, beyond the usual shift between those films, 30% of the barriers differed by over 0.25 eV (14% of their mean), and the worst by 2.5 eV, which can reverse the change on switching. So such a difference may come from the face that was found, and not from the film or electrode."], "members": [{"member": "BaTiO₃", "note": "Its cell has 16 Å², with an electrode strained by up to 2%. It has doubts on the k-mesh. ", "r²SCAN+rVV10": 0.78}, {"member": "KNbO₃", "note": "Its cell has 16 Å², with an electrode strained by up to 2%. It has doubts on the k-mesh. ", "r²SCAN+rVV10": 0.81}, {"member": "PbTiO₃", "note": "Its cell has 15 Å², with an electrode strained by up to 4%. It has doubts on the k-mesh. ", "r²SCAN+rVV10": 0.76}, {"member": "PbZr₀.₅Ti₀.₅O₃", "note": "Its cell has 32 Å², with an electrode strained by up to 1%. It has doubts on the k-mesh. ", "r²SCAN+rVV10": 0.87}]}, {"quantity": "the top electrode's electron barrier with the polarisation pointing away from it, less that with it pointing towards it, in eV", "methods_and_checks": ["Each is a shorted, periodic stack at 0 K, relaxed in r²SCAN+rVV10 in VASP from one domain, with interfaces that the learned potential PET-MAD proposed. The other methods are single points on that structure. The electrodes are strained onto the film, by amounts and in cells that can differ between members. An alloy is one ordered arrangement. A stack with an electrode of pure Fe, Co or Ni has collinear spin, and any other has no spin, even if it's magnetic. A barrier is the distance from the Fermi level to the film's band edge, extrapolated to its outermost cations along the straight line of the electrostatic potential at its middle's atoms, whose slope is the field. In a polar (001) fluorite that line is fitted with a tail from each face, which falls to 31% a plane, so its field is the one that the middle would have without the faces' distortions. A cubic electrode on a perovskite starts from one registry in both polarities, and otherwise each polarity has its own lowest interfaces. A change in their bonding can outweigh the imperfect screening, and reverse the sign. The barriers' changes on switching also miss our mark. Eight are a mean of 0.7 eV (130%) from measured ones, which is worse than guessing no change. SrRuO₃'s screening length on BaTiO₃ is 2.1 and 3.4 times two measured ones. An electrode twice as thick moved two stacks' changes by 0.05 eV (14 and 10%). Faces of nearly the same energy can have very different barriers, and the search can miss a lower one. Between HfO₂, Hf₀.₅Zr₀.₅O₂ and ZrO₂ on one electrode, beyond the usual shift between those films, 30% of the barriers differed by over 0.25 eV (14% of their mean), and the worst by 2.5 eV, which can reverse the change on switching. So such a difference may come from the face that was found, and not from the film or electrode."]}, {"quantity": "the top electrode's effective screening length, in Å", "methods_and_checks": ["Each is a shorted, periodic stack at 0 K, relaxed in r²SCAN+rVV10 in VASP from one domain, with interfaces that the learned potential PET-MAD proposed. The other methods are single points on that structure. The electrodes are strained onto the film, by amounts and in cells that can differ between members. An alloy is one ordered arrangement. A stack with an electrode of pure Fe, Co or Ni has collinear spin, and any other has no spin, even if it's magnetic. A barrier is the distance from the Fermi level to the film's band edge, extrapolated to its outermost cations along the straight line of the electrostatic potential at its middle's atoms, whose slope is the field. In a polar (001) fluorite that line is fitted with a tail from each face, which falls to 31% a plane, so its field is the one that the middle would have without the faces' distortions. The effective screening length is ε₀ times the barrier's change on switching, over the displacement field's. A cubic electrode on a perovskite starts from one registry in both polarities, and otherwise each polarity has its own lowest interfaces. A change in their bonding can outweigh the imperfect screening, and reverse the sign. The barriers' changes on switching also miss our mark. Eight are a mean of 0.7 eV (130%) from measured ones, which is worse than guessing no change. SrRuO₃'s screening length on BaTiO₃ is 2.1 and 3.4 times two measured ones. An electrode twice as thick moved two stacks' changes by 0.05 eV (14 and 10%). Faces of nearly the same energy can have very different barriers, and the search can miss a lower one. Between HfO₂, Hf₀.₅Zr₀.₅O₂ and ZrO₂ on one electrode, beyond the usual shift between those films, 30% of the barriers differed by over 0.25 eV (14% of their mean), and the worst by 2.5 eV, which can reverse the change on switching. So such a difference may come from the face that was found, and not from the film or electrode."]}, {"quantity": "the field along the polarisation, in MV/cm", "methods_and_checks": ["Each is a shorted, periodic stack at 0 K, relaxed in r²SCAN+rVV10 in VASP from one domain, with interfaces that the learned potential PET-MAD proposed. The other methods are single points on that structure. The electrodes are strained onto the film, by amounts and in cells that can differ between members. An alloy is one ordered arrangement. A stack with an electrode of pure Fe, Co or Ni has collinear spin, and any other has no spin, even if it's magnetic. A barrier is the distance from the Fermi level to the film's band edge, extrapolated to its outermost cations along the straight line of the electrostatic potential at its middle's atoms, whose slope is the field. In a polar (001) fluorite that line is fitted with a tail from each face, which falls to 31% a plane, so its field is the one that the middle would have without the faces' distortions. A cubic electrode on a perovskite starts from one registry in both polarities, and otherwise each polarity has its own lowest interfaces. A change in their bonding can outweigh the imperfect screening, and reverse the sign. The barriers' changes on switching also miss our mark. Eight are a mean of 0.7 eV (130%) from measured ones, which is worse than guessing no change. SrRuO₃'s screening length on BaTiO₃ is 2.1 and 3.4 times two measured ones. An electrode twice as thick moved two stacks' changes by 0.05 eV (14 and 10%). Faces of nearly the same energy can have very different barriers, and the search can miss a lower one. Between HfO₂, Hf₀.₅Zr₀.₅O₂ and ZrO₂ on one electrode, beyond the usual shift between those films, 30% of the barriers differed by over 0.25 eV (14% of their mean), and the worst by 2.5 eV, which can reverse the change on switching. So such a difference may come from the face that was found, and not from the film or electrode."]}]}